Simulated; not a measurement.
{"formula": "LaY15O24", "space_group": "C2", "property": "spontaneous polarisation and its reversal", "method": {"name": "r²SCAN, by the Berry phase along a path from a relaxed non-polar structure, at 0 K", "program": "The DFT code, with our own scripts for that structure, the path, the branch and the barrier", "known_error": "In our tests on 22 ferroelectric phases, the polarisation at 0 K was typically 28% from the one measured at finite temperature and usually too high, by half or more in all five with barriers under 5 meV per atom. At worst it was 6.6 times the measured one in SrBi₂Ta₂O₉ and 3.5 times in Sn₂P₂S₆, or 1.9 and 2.3 times other published values, which we took up only after seeing those misses. No measurement tests the barrier or the field."}, "notes": ["The polarisation by this route is the change from the reference, a non-polar structure halfway to the reversed crystal, on the one branch that the Berry phase follows over 7 points of a path from there to the crystal, which are interpolated and not relaxed. It is the charge that this route carries, and one that moves other atoms, or turns whole molecules, can give another size or the opposite sign.", "The reference was relaxed with its symmetry held, and is given with its own axes, origin and order of sites.", "The shifts of the crystal's sites run from the reference to the crystal, and are measured from the mean of the O atoms.", "The reference is the top of the path. Another route could be easier.", "The ideal field comes from the path's steepest slope of the energy against the polarisation, with the whole crystal turning over at once. Real crystals switch at far lower fields, by moving the walls between domains, if they don't break down first.", "Of six far references that were found, DFT was given only the two that a learned potential, PET-OMat, chose after relaxing each itself. No value here is the potential's.", "Beside a near reference, a far one is taken for the top of the polar well only where a firm path with a low barrier leads to it.", "The remaining notes are on the crystal's structure and ground state.", "The gap in r²SCAN is typically 20 to 30% too narrow, by our tests."], "caution": "Some of these results are doubtful; see the notes after them.", "values": {"spontaneous_polarisation_μC_per_cm2": null, "switching_barrier_upper_bound_meV_per_atom": 161, "polar_well_depth_upper_bound_meV_per_atom": 161, "ideal_switching_field_upper_bound_MV_per_cm": 63.3, "polarisation_by_this_route_μC_per_cm2": 57.1, "its_components_along_the_axes_μC_per_cm2": {"b": -57.1}, "quanta_between_branches_μC_per_cm2": {"b": 28.2}, "shifts_along_the_polarisation_Å": {"La": 0.15, "Y1": 0.09, "Y2": 0.35, "Y3": 1.24, "Y4": 0.27, "Y5": 0.22, "Y6": 0.69, "Y7": 0.46, "Y8": 0.44, "Y9": 0.64, "O1": 0.27, "O2": 0.07, "O3": 0.19, "O4": 0.14, "O5": -0.61, "O6": 0.46, "O7": -0.62, "O8": 0.47, "O9": -0.69, "O10": 0.59, "O11": 0.51, "O12": -0.79}, "reference_band_gap_eV": 4.09, "reference_energy_above_the_crystal_meV_per_atom": 161, "reference_structure": {"space_group": "F222", "cell": {"a": 9.294, "b": 15.897, "c": 16.218}, "sites": [["La", "4a", 0, 0, 0], ["Y", "4b", 0, 0, 0.5], ["Y", "8f", 0, 0.2754, 0], ["Y", "8g", 0, 0, 0.2323], ["Y", "8j", 0.0418, 0.25, 0.25], ["Y", "16k", 0.2305, 0.1206, 0.6388], ["Y", "16k", 0.2304, 0.137, 0.1114], ["O", "8f", 0, 0.1397, 0], ["O", "8g", 0, 0, 0.3639], ["O", "8h", 0.25, 0.25, 0.6018], ["O", "8i", 0.25, 0.1514, 0.25], ["O", "16k", 0.0959, 0.1328, 0.7572], ["O", "16k", 0.1033, 0.2414, 0.3797], ["O", "16k", 0.1545, 0.1115, 0.5054], ["O", "16k", 0.1558, 0.0057, 0.129]]}}, "structure": {"cell": {"a": 15.03, "b": 10.663, "c": 10.654, "beta": 134.82}, "sites": [["La", "2a", 0, 0.0006, 0], ["Y", "2a", 0, 0.5058, 0], ["Y", "2b", 0, 0.4396, 0.5], ["Y", "2b", 0, 0.9404, 0.5], ["Y", "4c", 0.0324, 0.7202, 0.2847], ["Y", "4c", 0.0342, 0.2244, 0.7833], ["Y", "4c", 0.2473, 0.2197, 0.745], ["Y", "4c", 0.2476, 0.4712, 0.5282], ["Y", "4c", 0.2491, 0.4733, 0.033], ["Y", "4c", 0.2486, 0.7244, 0.7482], ["O", "4c", 0.1087, 0.0923, 0.7068], ["O", "4c", 0.1094, 0.3534, 0.0115], ["O", "4c", 0.1092, 0.5925, 0.5117], ["O", "4c", 0.1159, 0.8459, 0.2209], ["O", "4c", 0.117, 0.3217, 0.4773], ["O", "4c", 0.1201, 0.6255, 0.981], ["O", "4c", 0.1195, 0.8224, 0.7605], ["O", "4c", 0.1243, 0.1264, 0.2712], ["O", "4c", 0.1506, 0.5792, 0.2806], ["O", "4c", 0.151, 0.8633, 0.5222], ["O", "4c", 0.1537, 0.3634, 0.7831], ["O", "4c", 0.158, 0.0887, 0.0239]], "relaxed_in": "r²SCAN", "starting_structure": "a guess, made by putting other elements into another crystal's structure, and relaxing or resizing it with learned potentials"}, "ground_state": {"method": "r²SCAN", "program": "dft", "energy_above_hull_meV_per_atom": 7, "magnetic_order": "none"}, "notes_on_the_results": {"notes": ["The polarisation is given as this route's and not as the crystal's, since the crystal nearly has a centre of symmetry but for the order of its elements. The route takes ions to other sites, and the crystal's own distortion may give far less.", "The path has a gap at every point that was calculated.", "The search went on to far references, which take a large shear, or a shift of over 1.2 Å for some atom or 0.56 Å as a root mean square. Their paths' values are printed only for comparison, since a real crystal may well not switch by so long a route.", "A far one, in space group F222, lies 306 meV per atom above the crystal. Its unrelaxed path's barrier is 306 meV per atom, and it carries 13.4 μC/cm².", "A far one, in space group R-3, lies 0.4 meV per atom below the crystal. Its unrelaxed path's barrier is 419 meV per atom from the crystal's side and 419 from that lower structure's, and it carries 0.7 μC/cm².", "A far reference lies below the crystal, so the crystal is at best metastable."]}, "run_times": {"this_property": ["r²SCAN relaxation, 14 runs (40 atoms): from 10 s (16 k-points, 2 steps) to 51 s (3×3×3 k-mesh, 11 steps) on 16 vCPUs (AMD EPYC), summing to 7.5 min.", "r²SCAN single point, 4 runs (40 atoms, 4×4×4 k-mesh): 15 to 36 s each on 16 vCPUs (AMD EPYC), summing to 1.7 min.", "r²SCAN single point with band energies, 7 runs (40 atoms): from 15 s (3×3×3 k-mesh, bands at 19 k-points) to 46 s (16 k-points, bands at 49 k-points) on 16 vCPUs (AMD EPYC), summing to 3.0 min.", "r²SCAN single point with Berry-phase polarisation, 3 runs (40 atoms, 3×3×3 k-mesh): 2.8 to 4.1 min each on 4 vCPUs (AMD EPYC), summing to 11 min.", "r²SCAN single point with Berry-phase polarisation, 24 runs (40 atoms, 3×3×3 k-mesh): 96 s to 3.7 min each on 16 vCPUs (AMD EPYC), summing to 54 min.", "The learned potential PET-OMat, screening of polarisation-switching paths (40 atoms, 6 paths): 3.8 min on 4 vCPUs (AMD EPYC).", "Together these used 19 vCPU-hours."]}}